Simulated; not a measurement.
{"formula": "Ba2ZnRhO6", "space_group": "Fm-3m", "property": "dielectric response", "method": {"name": "r²SCAN finite displacements for the vibrations and the Born charges, by forces and Berry phases, and HSE06 perturbation theory for the electronic permittivity, at 0 K, in its magnetic order and averaged over that order's domains", "program": "dft", "known_error": "In our tests of this method on magnetic insulators in which HSE06 gave a value, most of them with a U, the electronic permittivity was typically 5% from the measured one (12 crystals, whose mean errors reached 10%), and the static one typically 7% (15, many measured at room temperature, whose mean errors reached 21%), but no tested crystal had a moment on a 4d or 5d metal."}, "notes": ["Perturbation theory here doesn't take r²SCAN with spin, so the electronic permittivity is HSE06's, on the same structure.", "The indices and the reflectance, at normal incidence, hold well below the gap and above the vibrations, and the polarisability is by Clausius and Mossotti's relation.", "Tensors have x along a and y in the plane of a and b, and a Born tensor is that of the atom at its site's listed position, with a row for each direction of the field.", "The listed frequencies are harmonic, at Γ and transverse, with each degenerate set given once. Stability away from Γ wasn't calculated.", "The remaining notes are on the crystal's structure and ground state.", "r²SCAN can choose the wrong magnetic order, or give one to a crystal that really has none."], "caution": "Some of these results are doubtful; see the notes after them.", "structure": {"cell": {"a": 8.07}, "sites": [["Ba", "8c", 0.25, 0.25, 0.25], ["Zn", "4a", 0, 0, 0], ["Rh", "4b", 0.5, 0.5, 0.5], ["O", "24e", 0.2595, 0, 0]], "relaxed_in": "r²SCAN", "starting_structure": "a calculated one from the Alexandria database"}, "values": {"static_permittivity": 32.3, "electronic_permittivity": 7.0, "ionic_permittivity": 25.3, "refractive_index": 2.65, "principal_refractive_indices": [2.646, 2.646, 2.646], "birefringence": 0.0, "reflectance_below_the_gap": 0.204, "electronic_polarisability_Å3_per_formula_unit": 20.9, "static_permittivity_tensor": [[32.3, 0, 0], [0, 32.3, 0], [0, 0, 32.3]], "electronic_permittivity_tensor": [[7.0, 0, 0], [0, 7.0, 0], [0, 0, 7.0]], "born_charges_e": [{"site": "Ba", "mean": 2.78}, {"site": "Zn", "mean": 4.15}, {"site": "Rh", "mean": 6.62}, {"site": "O", "mean": -2.72, "tensor": [[-4.34, 0, 0], [0, -1.92, 0], [0, 0, -1.92]]}], "infrared_active_frequencies_cm-1": [137, 161, 341, 543], "permittivity_that_each_adds": [0.38, 19.6, 3.04, 2.22], "other_optical_frequencies_cm-1": [121, 132, 245, 375, 403, 674], "highest_polar_longitudinal_frequency_cm-1": 661}, "ground_state": {"method": "r²SCAN", "program": "dft", "energy_above_hull_meV_per_atom": 0, "magnetic_order": "antiferromagnetic"}, "notes_on_the_results": {"notes": ["Of the 25.3 that the ions add to the mean permittivity, 19.6 comes from the vibration at 161 cm⁻¹ (kinetic energy 51% Zn, 34% O and 10% Rh), 3.04 from that at 341 cm⁻¹ (52% O and 45% Rh) and 2.22 from that at 543 cm⁻¹ (89% O and 11% Rh). The lowest vibration that adds 0.1 or more is at 137 cm⁻¹ (45% Ba, 33% Zn and 15% Rh), and adds 0.38. The polar vibrations' mean frequency, weighted by what each adds and taken over inverse squares, is 177 cm⁻¹.", "The lowest optical vibration's kinetic energy is 100% Ba, and the highest one's 100% O.", "Where the gap without exact exchange is narrow or closed, as it is here, HSE06's electronic permittivity can be far off.", "Whether it has a gap depends on its magnetic state, since it is a metal in at least one other that was tried.", "The structure's symmetry forbids piezoelectricity.", "A comparison in PBEsol, with a U of 3.5 eV on Rh, on the crystal relaxed again, gave no result. In PBEsol+U the least direct gap is only 0.27 eV, under our limit of 0.3 eV, below which the response to a field may not be converged. That relaxation, and any run in PBEsol with phonons or Berry phases, count in this record's times, but not in its values.", "The remaining notes are on the crystal's structure and ground state.", "Without a U, the gap in r²SCAN of a compound with moments on an open d shell can be several times too narrow.", "The ground state leaves out spin–orbit coupling, which is strong on Rh, and can change or remove the moments, and with them the order and any gap."]}, "run_times": {"this_property": ["r²SCAN finite-difference Γ-point phonons with their ground state (20 atoms, 150 k-points, spin-polarised): 4.8 min on 16 vCPUs (Intel Xeon).", "r²SCAN single point with Berry-phase polarisation, 13 runs (20 atoms, 245 k-points, spin-polarised): 6 s to 2.2 min each on 16 vCPUs, summing to 8.6 min.", "HSE06 single point (20 atoms, 36 k-points, spin-polarised): 20 s on 16 vCPUs (AMD EPYC).", "HSE06 DFPT permittivity and Born charges with their ground state (20 atoms, 36 k-points, further k-points of its own for the field's response, spin-polarised): 7.5 min on 32 vCPUs (Intel Xeon).", "PBEsol+U single point, 14 runs (20 atoms, spin-polarised): from 9 s (36 k-points, light settings) to 48 s (256 k-points) on 4 vCPUs (AMD EPYC), summing to 3.8 min.", "PBEsol+U search for the lowest filling of the orbitals, 2 runs (20 atoms, 18 k-points, spin-polarised, light settings): 7 to 9 s each on 4 vCPUs (AMD EPYC).", "PBEsol+U relaxation (20 atoms, 72 k-points, spin-polarised, 4 steps): 10 s on 16 vCPUs (AMD EPYC).", "PBEsol+U single point with band energies (20 atoms, 150 k-points, bands at 79 k-points, spin-polarised): 19 s on 16 vCPUs (AMD EPYC).", "PBEsol+U single point with band energies, 2 runs (20 atoms, 150 k-points, spin-polarised): 22 s (bands at 11 k-points) and 25 s (bands at 14 k-points) on 4 vCPUs (AMD EPYC).", "Together these used 8.1 vCPU-hours."]}}